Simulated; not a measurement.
{"material": "amorphous Nb₃₂Ba₉Te₅₉ oxide", "nominal_atomic_percent": {"Ba": 2.93, "Nb": 10.42, "O": 67.43, "Te": 19.22}, "how_its_cells_were_made": "The learned potential PET-MAD-S 1.6 cooled 6 melts of about 99 atoms (starting temperature 3500 to 4100 K) at 76 to 90 K/ps, with its pressure corrected to DFT's, to 45% of their starting temperature, and then to 300 K in a few ps. VASP, in r²SCAN+rVV10 without spin, then relaxed each glass's atoms and volume at 0 K. Springs kept the hot anions from pairing. So fast a quench leaves more disorder than a real glass has, and the composition may really crystallise or unmix.", "cell": "Number 3 of 6. One cell's values scatter about the glass's.", "atoms_in_the_cell": {"Ba": 3, "Nb": 10, "O": 66, "Te": 19}, "structure": {"method": "A learned potential's quench, last relaxed in r²SCAN+rVV10 by our DFT code.", "cubic_cell_side_angstrom": 11.604, "positions_angstrom": {"Ba": [[9.45, 3.13, 3.55], [1.62, 4.81, 6.32], [4.47, 11.1, 8.18]], "Nb": [[7.18, 9.94, 10.5], [9.72, 6.84, 6.33], [7.64, 6.24, 3.96], [6.17, 6.77, 1.08], [0.41, 3.05, 0.62], [11.46, 5.24, 9.46], [3.1, 3.84, 3.03], [8.25, 1.74, 8.07], [4.18, 9.96, 2.81], [9.43, 5.59, 0.76]], "O": [[8.07, 10.33, 0.72], [2.13, 2.83, 4.58], [5.66, 4.95, 8.59], [8.31, 7.76, 4.91], [11.58, 3.8, 8.27], [2.35, 7.33, 4.87], [1.97, 1.87, 0.18], [2.64, 9.13, 9.28], [11.07, 11.35, 10.47], [4.71, 8.24, 1.8], [0.49, 7.5, 2.91], [0.89, 4.31, 10.86], [3.99, 3.15, 1.63], [1.17, 6.65, 9.45], [3.09, 9.41, 6.52], [1.33, 2.07, 6.89], [10.45, 1.29, 8.08], [7.38, 7.92, 2.35], [1.62, 0.76, 3.04], [6.18, 10.49, 2.69], [11.07, 10.48, 3.24], [4.6, 6.51, 0.06], [11.29, 7.31, 5.46], [7.62, 6.06, 0.13], [2.98, 4.02, 8.33], [3.54, 1.43, 9.69], [4.14, 0.2, 3.47], [6.1, 5.79, 2.6], [2.14, 7.95, 0.66], [8.52, 0.08, 9.35], [8.68, 0.5, 3.65], [8.02, 3.67, 7.62], [11.03, 1.47, 1.66], [10.59, 2.49, 10.91], [2.77, 5.75, 2.46], [3.91, 4.94, 4.62], [8.04, 2.63, 9.91], [4.52, 3.48, 10.76], [10.84, 4.34, 1.39], [10.47, 7.01, 0.76], [1.34, 11.4, 8.51], [6.8, 9.53, 8.49], [10.69, 6.15, 7.82], [1.44, 3.54, 2.22], [2.33, 9.55, 3.23], [4.89, 2.75, 4.06], [4.25, 0.97, 6.08], [6.62, 1.18, 7.81], [8.74, 1.52, 6.11], [5.97, 11.24, 10.48], [7.66, 10.58, 5.88], [6.24, 8.52, 11.29], [3.65, 10.29, 0.97], [11.19, 1.43, 4.85], [9.88, 5.2, 10.4], [6.16, 6.19, 5.28], [4.7, 8.94, 4.36], [9.18, 8.65, 7.12], [0.15, 9.11, 9.65], [8.83, 5.6, 2.61], [7.88, 6.42, 7.53], [2.91, 6.91, 7.5], [7.13, 4.14, 4.24], [8.45, 3.39, 0.94], [9.16, 5.46, 5.2], [9.06, 9.28, 10.08]], "Te": [[7.9, 9.79, 2.5], [5.39, 1.0, 4.64], [10.04, 10.47, 9.05], [3.88, 1.82, 11.57], [3.94, 7.89, 5.86], [1.3, 6.48, 1.49], [9.49, 0.03, 5.24], [1.0, 8.65, 4.36], [4.53, 3.22, 8.81], [0.4, 11.45, 1.96], [1.29, 10.52, 10.19], [8.84, 1.94, 11.47], [7.34, 8.92, 6.73], [5.6, 4.33, 5.34], [3.98, 8.47, 0.02], [1.53, 8.04, 8.16], [0.55, 1.87, 8.59], [7.55, 5.11, 8.8], [1.45, 1.11, 5.05]]}}, "density": {"method": "The volume that VASP's r²SCAN+rVV10 gave after the learned potential's quench.", "known_error": "It was 4% from the measured density (root mean square) in 45 oxide glasses and dense films.", "g_per_cm3": 5.12}, "thermal_conductivity": {"method": "Calculated by the harmonic theory of Allen and Feldman, in r²SCAN+rVV10 without spin, by our plane-wave PAW DFT code. That relaxed the cell's atoms again at its volume, to 0.003 eV/Å, and found its force constants by perturbation theory, at 500 eV and Γ. They were interpolated to 4×4×4 wavevectors, with the long-ranged forces of the Born charges. A mode's diffusivity sums its couplings to the others by the heat flux, and we gave that sum's delta function a Gaussian's standard deviation of 0.96 meV, which is four spacings of the lower half of the modes. The modes have Bose–Einstein statistics, and the structure is frozen at every temperature. Anharmonicity, the long free paths of sound waves, any electrons' heat and a film's interfaces are left out.", "known_error": "It usually reads low, and it failed its check on films. For about 55 bulk oxide glasses at room temperature, it gave a median 0.8 of the measured value, and 0.65 to 1.1 for eight in ten. About a quarter of those were measured as diffusivities, which we multiplied by our own heat capacities. For 19 oxide and nitride films the median was 0.8 too, but that range was 0.5 to 1.6, and it predicted the changes between one laboratory's films no better than assuming none. In–Zn and In–Ga–Zn oxides read 0.45 to 0.75, and no oxide of Hf or Zr could be checked. Other temperatures are nearly unchecked, and the cold values can be much lower still, as Si₃N₄'s was at 100 K.", "at_300_k_w_per_m_k": 0.551, "along_x_y_and_z_at_300_k_w_per_m_k": [0.56, 0.522, 0.572], "by_temperature_w_per_m_k": {"100 K": 0.308, "150 K": 0.403, "200 K": 0.469, "250 K": 0.517, "300 K": 0.551, "400 K": 0.595, "500 K": 0.62, "600 K": 0.636}}, "dielectric_response": {"method": "Perturbation theory in r²SCAN+rVV10 by our DFT code, on a shifted 2×2×2 mesh, with the ions' part from the harmonic modes at Γ. One soft mode can dominate that part in a cell.", "known_error": "These weren't themselves checked against measurements. In 356 oxide cells both constants were a median 2% above those of a method in VASP, whose static constant erred by about 25% against measured oxides. That one was 1.6 to 1.8 times too high for five of nine films with much La or Zr, and only 0.4 to 0.6 of the four highest measured constants, those of Nb₂O₅, SrTa₂O₆, LaLuO₃ and a bismuth borate.", "electronic_dielectric_constant": 4.34, "static_dielectric_constant": 24.1, "mean_born_charges_e": {"Ba": 2.97, "Nb": 6.19, "O": -2.26, "Te": 4.11}}, "run_times": ["r²SCAN+rVV10 relaxation, perturbation theory with a field and Allen–Feldman sums in our DFT code (98 atoms): 675 s on 16 vCPUs (AMD EPYC)."]}